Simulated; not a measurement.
{"formula": "Nb2S2ICl", "space_group": "Imm2", "property": "spin–orbit splittings at the band edges", "method": {"name": "r²SCAN with spin–orbit coupling", "program": "dft", "known_error": "In our tests on 11 semiconductors with no atom heavier than tellurium, r²SCAN's split-off energies were typically 5% under the measured ones (in Carrier and Wei, arXiv:cond-mat/0403409), while its gaps are usually too narrow, and its spin splittings have had only one test against measurement (Sakano et al., arXiv:1205.3005)."}, "notes": ["The bands, and so the gap, were made self-consistent with spin–orbit coupling, with no atom moved.", "Coordinates of k are in the reciprocal axes of the conventional cell."], "caution": "Some of these results are doubtful; see the notes after them.", "values": {"r²SCAN_gap_without_the_coupling_eV": 0.34, "r²SCAN_gap_with_the_coupling_eV": 0.33, "valence_top_at": "zone-boundary point k = (0, 0, 1)", "conduction_bottom_at": "near k = (0, 0.08, 1)", "valence_spin_splitting_meV": 0, "valence_spin_splitting_coefficient_α_eV_Å": "under 0.05", "conduction_spin_splitting_meV": 10, "conduction_spin_splitting_coefficient_α_eV_Å": 0.07}, "structure": {"cell": {"a": 7.486, "b": 7.422, "c": 10.136}, "sites": [["Nb", "4c", 0.2176, 0, 0], ["Nb", "4d", 0, 0.1846, 0.1939], ["S", "4c", 0.265, 0, 0.2329], ["S", "4d", 0, 0.2304, 0.9589], ["I", "4c", 0.2514, 0, 0.7054], ["Cl", "4d", 0, 0.277, 0.4611]], "relaxed_in": "r²SCAN", "starting_structure": "a calculated one, made by putting other elements into a structure from the Materials Project or the Crystallography Open Database and relaxing it with the learned potential PET-OMat"}, "ground_state": {"method": "r²SCAN", "program": "dft", "energy_above_hull_meV_per_atom": 33, "magnetic_order": "none"}, "notes_on_the_results": {"notes": ["r²SCAN's gap with the coupling, 0.33 eV, is well under HSE06's with spin–orbit coupling, 0.92, which can make the spin splittings many times too large.", "Without the coupling, neither edge is a threefold level that lies clear of the other bands, so no split-off energy is given.", "Spins at the valence edge: the band's two branches lie within 1 meV of each other. Near the zone-boundary point k = (0, 0, 1) they have no splitting that is linear in k, or one with a coefficient under 0.05 eV Å. The fit gives about 0.025, which is too small to be resolved here.", "Spins at the conduction edge: the band's two branches lie 10 meV apart. The edge lies 0.071 Å⁻¹ from the zone-boundary point k = (0, 0, 1), where time reversal makes them meet, and 3.1 meV lower than the band there. Near that point they part by 2αk, with a linear coefficient α of 0.07 eV Å along [0 1 0], 0.06 along [1 0 0], and next to nothing at right angles to both. The spins circle round the point at right angles to k, in Rashba's pattern. Their component along any one axis makes up at most 60% of their squared length, with each direction of k weighted by its splitting squared. Rashba's pattern makes up 99% of the spins' squared length, with the same weights.", "The remaining notes are on the crystal's structure and ground state.", "In r²SCAN, a gap as narrow as this crystal's is often half the real one, or less."]}, "run_times": {"this_property": ["r²SCAN+SOC single point with band energies (12 atoms, 4×4×4 k-mesh, with a search for the band edges over many further k-points): 1.7 min on 16 vCPUs (Intel Xeon)."]}}